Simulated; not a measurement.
{"formula": "Ca3MgGa", "space_group": "Pm-3m", "property": "orbital make-up of the electronic states", "method": {"name": "r²SCAN, with Löwdin's projections of the states", "program": "our DFT code", "known_error": "In our tests on 61 crystals, our DFT code and VASP agreed within 0.05 eV on a centre and 1 point on a share nine times in ten, but another choice of orbitals often changes a share by 10 to 60% of itself, and typically moves a centre by 0.1 eV, or by 0.3 for an early metal's d and 0.7 for a metal's p."}, "notes": ["Our DFT code projects the states on free atoms' orbitals, made orthogonal by Löwdin's method, and our own script averages over energy, so counts and shares are approximate.", "A shell's centre is the mean energy of the middle 80% of its filled states, over all its element's atoms, and its marks are the means around their 10% and 90% points. Its count includes its share of the bonds, so a formally empty shell has one too.", "Energies are from the Fermi level, and states are counted down to −17 eV. A shell may have gaps between its marks, so its centre is a mean and needn't be a level. Weight in a distant band can pull a mark far out, and the centre too.", "Densities of states are of both spins, and are converged to about 5%, except beside narrow peaks and in dips. Those at the Fermi level are averaged over about 0.1 eV, so beside a steep edge they take in its tail.", "The rest of the states lies in shells that aren't named, such as most elements' outer s, or in no orbital, as between the atoms. Most metals' empty p shells aren't projected on, so their neighbours' counts and shares take in part of that weight.", "The empty d shell of Ca is projected on for the shares, and not for the counts.", "The d shell of Ca is wide enough to take in part of the neighbours' states, so its weight at the Fermi level can be too high."], "structure": {"cell": {"a": 7.673}, "sites": [["Ca", "1a", 0, 0, 0], ["Ca", "8g", 0.2708, 0.2708, 0.2708], ["Mg", "3d", 0.5, 0, 0], ["Ga", "3c", 0, 0.5, 0.5]], "relaxed_in": "r²SCAN", "starting_structure": "a calculated one from the Alexandria database"}, "values": {"filled_shells": {"Ga 4s": {"electrons_per_atom": 1.7, "centre_eV": -5.71, "lower_mark_eV": -6.3, "upper_mark_eV": -3.1}, "Ga 4p": {"electrons_per_atom": 3.7, "centre_eV": -1.14, "lower_mark_eV": -2.8, "upper_mark_eV": -0.3}}, "states_at_the_fermi_level_per_eV_per_atom": 0.64, "mean_states_per_eV_per_atom_in_ranges_from_the_fermi_level": {"−1.5 to 0 eV": 0.68, "−0.3 to 0 eV": 0.66, "0 to 0.3 eV": 0.65, "0 to 1.5 eV": 0.73}, "shares_at_the_fermi_level_percent": {"Ca 3d": 50, "Ga 4p": 19, "the rest": 30}, "states_at_the_fermi_level_per_eV_per_atom_of_its_element": {"Ca 3d": 0.54, "Ga 4s": 0.012, "Ga 4p": 0.62}}, "ground_state": {"method": "r²SCAN", "program": "our DFT code", "energy_above_hull_meV_per_atom": 84, "magnetic_order": "none"}, "notes_on_the_results": {"notes": ["Within 1.5 eV of the Fermi level the density of states, per eV and atom and averaged over about 0.1 eV, is highest (1.19) at +1.25 eV. Within 1.5 eV of the Fermi level it is lowest (0.35) at +0.65 eV."]}, "run_times": {"this_property": ["Our DFT code, r²SCAN single point with density of states, 2 runs (15 atoms, 5×5×5 k-mesh, 9×9×9 k-mesh for the density of states): 19 to 30 s each on 16 vCPUs (Intel Xeon).", "Of these, the runs added for the analysis of the shells (methods run: r²SCAN) used 5.1 vCPU-minutes.", "Of these, the runs added for the analysis of the Fermi level (methods run: r²SCAN) used 8.0 vCPU-minutes.", "A calculation may also rest on runs that weren't added for it."]}}